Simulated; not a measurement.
{"formula": "Y5Sc4Rh4", "space_group": "I4/m", "property": "electric field gradients and quadrupole couplings", "method": {"name": "r²SCAN", "program": "dft", "known_error": "In our tests on 74 crystals, 83 quadrupole couplings of various elements lay typically 10% from the measured ones, and within 25% four times in five, though small ones can be far off."}, "notes": ["The gradients are for atoms at rest. Vzz is the tensor's principal value of largest size. A coupling is the size of eQVzz/h, for the isotope's tabulated quadrupole moment Q (Stone, IAEA, INDC(NDS)-0833, 2021). A site's number counts its element's sites in the structure's order."], "caution": "Some of these results are doubtful; see the notes after them.", "structure": {"cell": {"a": 11.964, "c": 4.15}, "sites": [["Y", "2a", 0, 0, 0], ["Y", "8h", 0.3101, 0.3698, 0], ["Sc", "8h", 0.1079, 0.5932, 0], ["Rh", "8h", 0.0756, 0.2576, 0]], "relaxed_in": "r²SCAN", "starting_structure": "a calculated one from the Alexandria database"}, "values": {"sites": {"Y1": {"Vzz_1e21_V_per_m2": 3.54, "asymmetry": 0.0}, "Y2": {"Vzz_1e21_V_per_m2": 2.14, "asymmetry": 0.57}, "Sc": {"Vzz_1e21_V_per_m2": 2.79, "asymmetry": 0.21, "Vzz_axis": "at right angles to c", "isotope": "45Sc", "quadrupole_coupling_size_MHz": 14.8, "highest_NQR_line_MHz": 3.16}, "Rh": {"Vzz_1e21_V_per_m2": -9.65, "asymmetry": 0.93}}}, "ground_state": {"method": "r²SCAN", "program": "dft", "energy_above_hull_meV_per_atom": 54, "magnetic_order": "none"}, "notes_on_the_results": {"notes": ["At Y1, Y2 and Rh, a coarser mesh of k-points may change the gradient by up to a quarter, or by 0.04 × 10²¹ V/m² where it is small.", "Where the asymmetry is near 1, Vzz's sign and axis say little."]}, "run_times": {"this_property": ["r²SCAN single point with electric field gradients, 2 runs (13 atoms): 8 s (324 k-points) and 13 s (648 k-points) on 16 vCPUs (AMD EPYC)."]}}